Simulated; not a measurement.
{"formula": "BaSnSiSe4", "space_group": "P2_1/m", "property": "Bader charges", "method": {"name": "r²SCAN+rVV10, with Bader's analysis of the density", "program": "our DFT code", "known_error": "In our tests on over 100 crystals, our DFT code's and VASP's mean charges of an element differed by 0.01 e in the median, and by about 0.3 e at most, in perchlorates, where our DFT code's match a calculation with all the electrons."}, "notes": ["Sites are numbered by element in the order of the structure's list, and are given only where an element's atoms differ by 0.05 e or more.", "A Bader charge is not an oxidation state: in a salt it's usually smaller, and in an alloy it also counts how the atoms share the space.", "Our own script averages the atoms' charges, and gives any maximum of the density on a bond between two like atoms of a non-metal or metalloid to those atoms.", "The values leave out spin–orbit coupling.", "The remaining notes are on the crystal's structure and ground state.", "The gap in r²SCAN+rVV10 is typically 20 to 30% too narrow, by our tests."], "values": {"mean_charges_e": {"Ba": 1.48, "Sn": 1.01, "Si": 2.28, "Se": -1.19}, "charges_of_unlike_sites_e": {"Se1": -1.27, "Se2": -1.14, "Se3": -1.18}, "mean_basin_volumes_Å3": {"Ba": 27.9, "Sn": 24.6, "Si": 7.7, "Se": 35.0}}, "structure": {"cell": {"a": 6.923, "b": 6.949, "c": 8.796, "beta": 108.84}, "sites": [["Ba", "2e", 0.2273, 0.25, 0.4376], ["Sn", "2e", 0.261, 0.25, 0.9738], ["Si", "2e", 0.7166, 0.25, 0.8062], ["Se", "2e", 0.9061, 0.25, 0.639], ["Se", "2e", 0.9095, 0.25, 0.0704], ["Se", "4f", 0.4918, 0.0087, 0.2456]], "relaxed_in": "r²SCAN+rVV10", "starting_structure": "a calculated one from the Alexandria database"}, "ground_state": {"method": "r²SCAN+rVV10", "program": "our DFT code", "energy_above_hull_meV_per_atom": 28, "magnetic_order": "none"}, "run_times": {"this_property": ["Our DFT code, r²SCAN+rVV10 single point with Bader charges (14 atoms, 96 k-points): 22 s on 16 vCPUs (AMD EPYC)."]}}